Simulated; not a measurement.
{"formula": "CaCuW2O8", "space_group": "P-1", "property": "magnetic ordering temperature, exchange couplings and magnons", "method": {"name": "r²SCAN+U (U = 3 eV on Cu and 3 eV on W) fit to collinear orders' energies, with a classical Monte Carlo", "program": "The DFT code and UppASD 6.0.2", "known_error": "Our tests had too few crystals with such spins to give its error."}, "notes": ["The couplings are from the energies of collinear orders, with the relaxed crystal held. 14 runs were made, in cells of up to 24 atoms. The k-meshes have 32 to 36 points.", "They are fitted to E = −Σ J e·e over pairs of unit vectors, so a positive J favours parallel spins. There are 7 couplings, out to 7.7 Å, which take in those of longer bonds. They have as many terms as there are energies, so nothing tests the fit.", "The magnons are from linear spin-wave theory without anisotropy.", "Without a U, this fit gave KCuF₃ five times its measured temperature, so with spins on Cu its temperatures may be far too high.", "The Curie–Weiss temperature is much rougher than an ordering temperature, and can have the wrong sign where couplings compete.", "A coupling's neighbours are the number of such pairs that an atom of its first site has, on average.", "With the same couplings, quantum spins S would have mean-field and Curie–Weiss temperatures (S + 1)/S times as large as these classical ones.", "With a U the couplings and magnons may still be too strong. Classical spins order too low, which can hide that in the temperature.", "The values leave out spin–orbit coupling.", "The remaining notes are on the crystal's structure and ground state.", "In our tests on ten oxides and oxychlorides of divalent Cu, the gap in r²SCAN with a U missed measured ones by 0.4 eV on average, and was from 1.0 too narrow to 0.4 too wide.", "r²SCAN+U can choose the wrong magnetic order, or give one to a crystal that really has none."], "structure": {"cell": {"a": 4.867, "b": 5.945, "c": 6.105, "alpha": 68.47, "beta": 88.54, "gamma": 67.98}, "sites": [["Ca", "1a", 0, 0, 0], ["Cu", "1f", 0.5, 0, 0.5], ["W", "2i", 0.2449, 0.5191, 0.6725], ["O", "2i", 0.161, 0.2985, 0.4873], ["O", "2i", 0.2023, 0.3034, 0.9446], ["O", "2i", 0.2851, 0.7813, 0.7332], ["O", "2i", 0.3571, 0.6995, 0.3235]], "relaxed_in": "r²SCAN+U (U = 3 eV on Cu and 3 eV on W)", "starting_structure": "a calculated one from the Alexandria database"}, "values": {"neel_temperature_K": null, "mean_field_temperature_K": 31, "curie_weiss_temperature_K": -40, "model_keeps_the_order": true, "magnon_bandwidth_meV": 18, "fastest_magnon_speed_km_per_s": 15, "slowest_magnon_speed_km_per_s": 1.6, "mean_spins_with_what_they_induce_μB": {"Cu": 1.0}, "chief_couplings": [{"pair": "Cu–Cu", "distance_Å": 4.87, "neighbours": 2, "spins": "opposed", "J_meV": -0.87}, {"pair": "Cu–Cu", "distance_Å": 5.94, "neighbours": 2, "spins": "parallel", "J_meV": -0.59}, {"pair": "Cu–Cu", "distance_Å": 6.11, "neighbours": 2, "spins": "opposed", "J_meV": -3.66}, {"pair": "Cu–Cu", "distance_Å": 6.11, "neighbours": 2, "spins": "parallel", "J_meV": 0.0}, {"pair": "Cu–Cu", "distance_Å": 6.78, "neighbours": 2, "spins": "parallel", "J_meV": 0.01}, {"pair": "Cu–Cu", "distance_Å": 7.03, "neighbours": 2, "spins": "opposed", "J_meV": -0.03}, {"pair": "Cu–Cu", "distance_Å": 7.71, "neighbours": 2, "spins": "opposed", "J_meV": -0.01}]}, "ground_state": {"method": "r²SCAN+U", "program": "dft", "energy_above_hull_meV_per_atom": 36, "magnetic_order": "antiferromagnetic"}, "notes_on_the_results": {"notes": ["All of one atom's couplings add up to: Cu +7.97 meV. In such a sum each counts as positive where it favours this order. In the model, parallel spins lie 9.1 meV per spin above this order, with the structure held.", "In the model this order is stable against every small turn, so no spiral, canting or other order lies lower.", "In a classical Monte Carlo (UppASD) it orders at 9.9 K, against 31 K in mean field. In one direction the order has next to no stiffness, so the Monte Carlo's figure depends much on the shape of the sample that was simulated, and isn't given as a value."]}, "run_times": {"this_property": ["r²SCAN+U single point, 14 runs (24 atoms, spin-polarised): from 11 s to 16 s (both of those: 32 k-points) on 16 vCPUs (AMD EPYC), summing to 3.3 min.", "UppASD, classical Heisenberg Monte Carlo temperature scan with the model's ground state and spin waves (2 spins and 14 couplings per cell, supercells of some thousands of spins): 19 s on 16 vCPUs (AMD EPYC).", "Together these used 57 vCPU-minutes."]}}